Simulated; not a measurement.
{"formula": "V5Sb4", "space_group": "I4/m", "property": "barrier to an atom's migration", "of": {"atom": "V", "mechanism": "vacancy", "path": "the easiest"}, "method": {"name": "r²SCAN in a supercell, on paths from nudged elastic bands in the learned potential PET-OMat", "program": "The DFT code, with UPET 0.3.1 and ASE 3.30 for the paths", "known_error": ""}, "notes": ["The barrier is the least energy, above the lowest form of one isolated vacancy, at which the hops that were found join into an endless path. The energy to make the vacancy, its binding to other defects, and zero-point motion are left out.", "The supercell has 45 atoms and repeats every 10.2 Å, with the crystal's lattice held. The vacancy is neutral, since the crystal is a metal.", "The potential's own figures and the size corrections come from structures that the learned potential PET-OMat relaxed and DFT didn't. The potential was trained on PBE.", "Only hops between V's own sites were tried, though in an alloy a path through another element's may be lower.", "Each energy has its own size correction, for the strain between the defect and its periodic copies, which the potential finds in a cell of 270 atoms.", "An element's sites are numbered in the order in which the structure lists them.", "The search follows a limited number of forms and hops, and can miss a lower path.", "Fixed settings of the search for hops, unless a run says otherwise: BFGS relaxes the defect's forms to 0.015 eV/Å or for 150 steps, whichever comes first. Each hop is first relaxed halfway along, in up to 5 of the roomiest ways past the atoms in between. Only hops that may bear on a barrier, and a few more, get a band, by one of those ways. Another way gets one only if its middle lies below that band's top, so a lower way can be missed. A band starts with 5 to 9 images between its ends, and has springs of 1 eV/Å² and the improved tangent. FIRE moves it to 0.3 eV/Å or for 25 steps, and then, with its top image climbing and looser limits for the others, to 0.04 eV/Å or for 80 steps. A band that passes a resting place is split there. A top image that hasn't settled is then moved on its own, by BFGS. A hop is given up if its ends relax to other places, if over 0.12 eV/Å is left on its top image, or if an atom jumps over 2.2 Å between images. In a larger cell BFGS relaxes each form and saddle to 0.01 eV/Å or for 110 steps, with a saddle kept from moving along its unstable mode, or along its band if none is found. It counts as lost there if its fastest atom's distance to one of its 4 nearest neighbours changes by over 0.3 Å. Any band still running 120 minutes into the search is stopped, and so is any relaxation at 180 minutes.", "Fixed settings of the denser bands in PET-OMat: up to 12 hops that still have no saddle, and may decide the easiest path or the barrier that was asked for, get such bands from two starts, and keep the lower. Those have 7 to 35 images between their ends, whatever number the run has set, and springs of 5 eV/Å². FIRE moves them whole for up to 250 steps, and only then do their top images climb, by BFGS. They are given up 220 minutes into the search, and in this potential the search's other two limits on time are 180 minutes longer than usual.", "Fixed settings of DFT's correction of a hop: it takes up to 10 quasi-Newton steps, which start from the potential's force constants and move no atom over 0.2 Å. They end once the next is predicted to change the energy by under 0.02 eV, or 0.06 after the last that is allowed, and that change is added. A saddle whose first forces reach 0.15 eV/Å (rms) is also tested by a step off it, if any step is left.", "The values leave out spin–orbit coupling.", "The remaining notes are on the crystal's structure and ground state.", "r²SCAN can give a metal moments that are too large, or that the real one lacks, and can choose the wrong order.", "r²SCAN's large moments on V made several metals' volumes over 5% too large in our tests."], "caution": "Some of these results are doubtful; see the notes after them.", "structure": {"cell": {"a": 10.223, "c": 3.531}, "sites": [["V", "2a", 0, 0, 0], ["V", "8h", 0.31, 0.3916, 0], ["Sb", "8h", 0.0695, 0.2779, 0]], "relaxed_in": "r²SCAN", "starting_structure": "a calculated one from the Materials Project"}, "values": {"barrier_eV": 2.08, "path_crosses_the_crystal": "along c", "hops_calculated_in_DFT": [{"between": "V2 and V1", "length_Å": 2.85, "saddle_above_the_lowest_form_eV": 2.08}], "energy_above_the_lowest_form_eV": {"V2": 0.0, "V1": 1.45}, "neighbours_of_the_moving_atom": {"at_the_limiting_saddle": "3 V at 2.47 to 2.72 Å and 3 Sb at 2.67 to 3.01 Å", "nearest_other_atom_there": "Sb at 3.14 Å", "nearest_V_there_had_they_not_moved": "2.44 to 2.58 Å", "nearest_V_when_it_is_on_its_lattice_site": "8 at 2.85 Å"}, "size_correction_in_the_barrier_eV": -0.03, "by_the_learned_potential_alone": {"barrier_eV": 1.71, "energies_along_the_limiting_hop_without_size_correction_eV": [0.0, 0.23, 1.06, 1.63, 1.74, 1.68, 1.64], "limiting_hop_bows_by_Å": 0.4}}, "ground_state": {"method": "r²SCAN", "program": "dft", "energy_above_hull_meV_per_atom": 65, "magnetic_order": "ferrimagnetic"}, "notes_on_the_results": {"notes": ["As the potential relaxes it, without DFT, the vacancy is lowest at V2. It is 1.62 eV higher at V1.", "The supercell's net moment is 25.8 μB with the vacancy at rest, and 25.9 at the saddle, where the moving V has 1.8. Each was started from one pattern of spins, and other states of the spins or orbitals, which weren't searched, could shift the barrier. Hops that differ only in the spins of their two sites count as one, so another of them may be lower.", "On the potential's vacancy and saddle, r²SCAN found forces of 0.27 eV/Å (rms). Relaxing them in r²SCAN moved atoms by up to 0.37 Å. That took 2 steps for the vacancy and 7 steps for the saddle.", "Of 9 candidate hops, the potential has a finished band for 7. With no correction for the cell's size, it has the limiting hop's top at 1.74 eV. The lowest hops that this calculation left to the potential are one from V2 to V2, of 3.16 Å in the ab plane, with its top at 1.05 eV; one from V2 to V2, of 4.47 Å in the ab plane, at 1.76 eV; one from V2 to V2, of 3.53 Å along c, at 2.27 eV. Those with no finished band include one from V2 to V2, of 4.74 Å, whose roughly relaxed middle lies at 3.89 eV.", "No barrier is given for all three directions, since the lowest path that was found between V's own sites needs a hop of 3.61 Å, while Sb's lie 2.69 Å from them, so that a cycle of jumps through those, which isn't tried, may be lower.", "For such a defect a potential can be much farther from DFT than for a simple ion in a salt. To the potential this lattice is stretched, with a mean tension of 5.3 GPa, which can shift its own values. PET-OMat takes no spins as input, and learned mostly from parallel ones.", "In the supercell the potential has 1.74 eV for the saddle that limits its own easiest path, and on the same structures, with no atom moved, a second potential, MACE-MPA-0, has 1.37 eV.", "The remaining notes are on the crystal's structure and ground state.", "Against the structure on which the magnetic orders were first compared, the lowest one's relaxation strains the crystal by up to 2.4% and shifts atoms by up to 0.08 Å."]}, "run_times": {"this_property": ["The learned potential PET-OMat, relaxations and nudged elastic bands for a vacancy's hops, then single points of the smaller cell in MACE-MPA-0 (44 atoms, at least 7 paths, minima and saddles relaxed again with 269 atoms): 37 min on 16 vCPUs (AMD EPYC).", "The learned potential PET-OMat, finite-difference Hessian to precondition DFT's steps, 3 runs (44 atoms): 23 to 24 s each on 4 vCPUs (AMD EPYC), summing to 71 s.", "r²SCAN single point, 17 runs (44 atoms, 4×4×4 k-mesh, spin-polarised): 50 s to 7.7 min each on 16 vCPUs (AMD EPYC), summing to 64 min.", "Together these used 27 vCPU-hours."]}}